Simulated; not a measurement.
{"formula": "Mg6Pd2Au", "space_group": "P4_2/mnm", "property": "Mössbauer parameters", "of": {"nucleus": "197Au"}, "method": {"name": "r²SCAN", "program": "dft", "known_error": "Those of linear gold(I) were 11 to 38% too small, and those of square-planar gold(III) up to 1.9 mm/s off, most of all where the measured one is near zero."}, "notes": ["Spin–orbit coupling is left out, which can move the gradients at and beside Au. In our tests it moved some heavy elements' by next to nothing, and Bi's in Bi₂Se₃ by over half.", "The line was fitted to shifts from −1.47 to +2.45 mm/s, so one outside that range may be further off."], "values": {"sites": {"Au": {"isomer_shift_mm_per_s": null, "quadrupole_splitting_mm_per_s": 1.2, "Vzz_1e21_V_per_m2": 11.4, "asymmetry": 0.07, "Vzz_axis": "at right angles to c"}}}, "structure": {"cell": {"a": 8.57, "c": 4.42}, "sites": [["Mg", "4f", 0.3698, 0.3698, 0], ["Mg", "8i", 0.026, 0.3157, 0], ["Pd", "4g", 0.3016, 0.6984, 0], ["Au", "2a", 0, 0, 0]], "relaxed_in": "r²SCAN", "starting_structure": "a calculated one from the Alexandria database"}, "ground_state": {"method": "r²SCAN", "program": "dft", "energy_above_hull_meV_per_atom": 46, "magnetic_order": "none"}, "notes_on_the_results": {"notes": ["The parameters are for atoms at rest. Velocities are for the γ ray of 77.3 keV. The splitting has the sign of eQVzz, for the ground level's tabulated quadrupole moment Q of +547 mb (Stone, IAEA, INDC(NDS)-0833, 2021).", "At Au the isomer shift comes out as +5.28 mm/s.", "At Au, a coarser mesh of k-points changes the quadrupole splitting by 0.07 mm/s.", "By Löwdin's projections in the DFT code, Au's d orbitals hold 9.84 electrons, and dxy + dx²−y² − (dxz + dyz)/2 − dz² is −0.01, with z along the axis of Vzz. These counts move charge from anions to cations, so they compare only between sites with like neighbours, and to about 0.03 electron. A positive imbalance makes Vzz more positive, but uneven p orbitals, which aren't counted, often outweigh it.", "The isomer shift is against a source in Pt, from the density at the nucleus by a straight line that is fitted to the measured shifts of 12 sites. It misses those by nearly a fifth of their range, so the shift isn't given as a value."]}, "run_times": {"this_property": ["r²SCAN single point with electric field gradients (18 atoms, 576 k-points): 1.8 min on 4 vCPUs (Intel Xeon).", "r²SCAN single point with electric field gradients on a coarser k-mesh as a check (18 atoms, 256 k-points): 37 s on 4 vCPUs (Intel Xeon).", "r²SCAN single point (18 atoms, 256 k-points): 34 s on 4 vCPUs (AMD EPYC).", "Together these used 12 vCPU-minutes."]}}